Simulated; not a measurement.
{"formula": "MgAu4Zn2In", "space_group": "R-3m", "property": "electric field gradients and quadrupole couplings", "method": {"name": "r²SCAN", "program": "dft", "known_error": "In our tests on 74 crystals, 83 quadrupole couplings of various elements lay typically 10% from the measured ones, and within 25% four times in five, though small ones can be far off."}, "notes": ["Spin–orbit coupling is left out, which can move the gradients at and beside Au and In. In our tests it moved some heavy elements' by next to nothing, and Bi's in Bi₂Se₃ by over half."], "caution": "Some of these results are doubtful; see the notes after them.", "structure": {"cell": {"a": 4.546, "c": 23.061}, "sites": [["Mg", "3a", 0, 0, 0], ["Au", "6c", 0, 0, 0.1191], ["Au", "6c", 0, 0, 0.3737], ["Zn", "6c", 0, 0, 0.2551], ["In", "3b", 0, 0, 0.5]], "relaxed_in": "r²SCAN", "starting_structure": "a calculated one from the Alexandria database"}, "values": {"sites": null}, "ground_state": {"method": "r²SCAN", "program": "dft", "energy_above_hull_meV_per_atom": 58, "magnetic_order": "none"}, "notes_on_the_results": {"notes": ["The gradients are for atoms at rest. Vzz is the tensor's principal value of largest size, in 10²¹ V/m², and η its asymmetry. C_Q is the size of eQVzz/h, for ¹⁹⁷Au, which has spin 3/2 and Q = +547 mb (Stone, IAEA, INDC(NDS)-0833, 2021). A site's number counts its element's sites in the structure's order. None is given as a value, since a gradient at Au didn't settle.", "At Au1, Vzz = +5.75 along c (towards a neighbouring Mg) and η = 0, so ¹⁹⁷Au has C_Q = 76.0 MHz and its NQR line at 38.0 MHz. A coarser mesh of k-points changes it by 5%.", "The gradient at Au2 didn't settle, since its Vzz of about +0.43 changes by 0.33 on a coarser mesh of k-points.", "By Löwdin's projections, Au1's d orbitals hold 9.74 electrons, and dxy + dx²−y² − (dxz + dyz)/2 − dz² is −0.03, with z along the axis of Vzz. These counts move charge from anions to cations, so they compare only between sites with like neighbours, and to about 0.03 electron. A positive imbalance makes Vzz more positive, but uneven p orbitals, which aren't counted, often outweigh it.", "Vzz at other sites: Mg −0.16, Zn +1.74, In +3.11.", "At another element's site that isn't called unsure, a coarser mesh of k-points may change the gradient by up to a quarter, or by 0.04 × 10²¹ V/m² where it is small."]}, "run_times": {"this_property": ["r²SCAN single point with electric field gradients (8 atoms, 2,916 k-points, 800 eV cutoff): 35 s on 16 vCPUs (AMD EPYC).", "r²SCAN single point with electric field gradients (8 atoms, 1,372 k-points, 800 eV cutoff): 63 s on 4 vCPUs (AMD EPYC).", "r²SCAN single point (8 atoms, 864 k-points): 29 s on 4 vCPUs (AMD EPYC).", "Together these used 15 vCPU-minutes."]}}